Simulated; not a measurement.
{"formula": "CaPd2Sb", "space_group": "R-3m", "property": "Mössbauer parameters", "of": {"nucleus": "121Sb"}, "method": {"name": "r²SCAN", "program": "dft", "known_error": "In our tests its isomer shifts missed 16 measured ones by 0.5 mm/s on average, and its quadrupole couplings missed 83 measured ones of various elements, three of them Sb's, by 10% in the median."}, "notes": ["The parameters are for atoms at rest. Velocities are for the γ ray of 37.13 keV. The coupling is eQVzz, for the ground level's tabulated quadrupole moment Q of −543 mb (Stone, IAEA, INDC(NDS)-0833, 2021).", "The isomer shift is against InSb, from the density at the nucleus by a straight line that is fitted to the measured shifts of 16 sites. In our tests that line put InSb itself at +0.47 mm/s, and not at zero. How well it ranks similar crystals hasn't been tested.", "Spin–orbit coupling is left out, which can move the gradients at and beside Sb. In our tests it moved some heavy elements' by next to nothing, and Bi's in Bi₂Se₃ by over half."], "caution": "The crystal's structure or ground state is in some doubt; see the notes after the results.", "structure": {"cell": {"a": 4.587, "c": 14.263}, "sites": [["Ca", "3a", 0, 0, 0], ["Pd", "6c", 0, 0, 0.2039], ["Sb", "3b", 0, 0, 0.5]], "relaxed_in": "r²SCAN", "starting_structure": "a calculated one from the Alexandria database"}, "values": {"sites": {"Sb": {"isomer_shift_mm_per_s": 2.2, "quadrupole_coupling_mm_per_s": -1.05, "Vzz_1e21_V_per_m2": 2.38, "asymmetry": 0, "Vzz_axis": "along c"}}}, "ground_state": {"method": "r²SCAN", "program": "dft", "energy_above_hull_meV_per_atom": 63, "magnetic_order": "none"}, "notes_on_the_results": {"notes": ["By Löwdin's projections, Sb's valence shell holds 1.52 s and 3.75 p electrons, of which the p orbital along the axis of Vzz holds 1.32 electrons, and the two across it 1.22 each on average. These counts move charge from anions to cations, so they compare only between sites with like neighbours, and to about 0.03 electron. In our tests an imbalance of under 0.2 electron followed the gradient poorly. In a few test crystals an s electron was worth about −19 mm/s of shift, and a p electron +1.", "The remaining notes are on the crystal's structure and ground state.", "The crystal lies 63 meV per atom above another structure of this formula, one from Alexandria in space group Pnma."]}, "run_times": {"this_property": ["r²SCAN single point with electric field gradients, 2 runs (4 atoms): 13 s (5,488 k-points) and 26 s (12,096 k-points) on 16 vCPUs (Intel Xeon).", "r²SCAN single point (4 atoms, 2,700 k-points): 32 s on 4 vCPUs (Intel Xeon).", "Together these used 13 vCPU-minutes."]}}